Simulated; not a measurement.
{"formula": "CaPb2PuO6", "space_group": "P2_1/c", "property": "band gap", "method": {"name": "HSE06, without phonons or spin–orbit coupling", "program": "dft", "known_error": "We have no test on such magnets, and in our tests on four magnetic dioxides of actinides HSE06 missed the measured gap by 0.3 eV on average."}, "notes": ["The least direct gap is taken within one spin.", "Spin–orbit coupling, which is left out, splits a partly filled f shell, and may change this gap markedly.", "Coordinates of k are in the reciprocal axes of the conventional cell.", "The remaining notes are on the crystal's structure and ground state.", "A partly filled 5f shell has several states in r²SCAN, and a calculation can end in one that is up to 0.1 eV per atom above the lowest, with another gap and another ranking of the magnetic orders.", "r²SCAN puts the filled 5f levels of plutonium too high and the empty ones too low, so the real gap may be much wider than r²SCAN's, as it was by 1.5 to 2 eV in our tests of three dioxides.", "r²SCAN can choose the wrong magnetic order, or give one to a crystal that really has none."], "caution": "The crystal's structure or ground state is in some doubt; see the notes after the results.", "structure": {"cell": {"a": 5.861, "b": 6.116, "c": 10.586, "beta": 123.78}, "sites": [["Ca", "2a", 0, 0, 0], ["Pb", "4e", 0.251, 0.0539, 0.7255], ["Pu", "2d", 0.5, 0, 0.5], ["O", "4e", 0.1715, 0.1675, 0.4852], ["O", "4e", 0.2906, 0.7364, 0.4604], ["O", "4e", 0.3449, 0.0464, 0.2573]], "relaxed_in": "r²SCAN", "starting_structure": "a calculated one from the Alexandria database"}, "values": {"band_gap_eV": 2.34, "gap_type": "indirect", "valence_top_at": "zone-boundary point k = (0.5, 0.5, −0.5)", "conduction_bottom_at": "zone-boundary point k = (0, 0.5, 0.5)", "least_direct_gap_eV": 2.38, "least_direct_gap_at": "zone-boundary point k = (0.5, 0.5, −0.5)", "band_gap_with_spin_orbit_eV": null}, "ground_state": {"method": "r²SCAN", "program": "dft", "energy_above_hull_meV_per_atom": 58, "band_gap_eV": 0.9, "band_gap_with_spin_orbit_eV": 0.83, "magnetic_order": "ferromagnetic", "kind_of_order_is_decided_in_this_method": false}, "notes_on_the_results": {"notes": ["Both edges belong to the majority spin.", "HSE06 with spin–orbit coupling isn't set up here for magnets. The change that the coupling makes in r²SCAN would leave a gap of 2.27 eV, but what it does to this partly filled shell there needn't hold in HSE06.", "The remaining notes are on the crystal's structure and ground state.", "The ground state's moments on plutonium are the spins alone, without the orbital moments that spin–orbit coupling brings. The real moments on plutonium, and their order, may be quite different, or they may vanish.", "The magnetic order is undecided, since the lowest states are too close to rank with confidence.", "The gap depends on the order: in r²SCAN and on the same k-points, another state, with opposed spins and no net moment, has a gap that is 0.11 eV wider."]}, "run_times": {"this_property": ["HSE06 single point with band energies, 2 runs (20 atoms, 24 k-points, bands at 5 k-points, spin-polarised): 11 to 13 min each on 16 vCPUs (Intel Xeon).", "PBEsol+U single point, 2 runs (20 atoms, 8 k-points, spin-polarised): 29 to 38 s each on 4 vCPUs (Intel Xeon).", "PBEsol+U search for the lowest filling of the orbitals (20 atoms, 8 k-points, spin-polarised, light settings): 96 s on 4 vCPUs (Intel Xeon).", "Together these used 6.6 vCPU-hours."]}}